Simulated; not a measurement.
{"formula": "Sr6Mg2In", "space_group": "Fmmm", "property": "Bader charges", "method": {"name": "r²SCAN, with Bader's analysis of the density", "program": "our DFT code", "known_error": "In our tests on over 100 crystals, our DFT code's and VASP's mean charges of an element differed by 0.01 e in the median, and by about 0.3 e at most, in perchlorates, where our DFT code's match a calculation with all the electrons."}, "notes": ["A Bader charge is not an oxidation state: in a salt it's usually smaller, and in an alloy it also counts how the atoms share the space.", "Our own script averages the atoms' charges, and gives any maximum of the density on a bond between two like atoms of a non-metal or metalloid to those atoms.", "Electrons between the atoms, as in an electride, count as an atom's unless the density has a maximum there."], "caution": "The crystal's structure or ground state is in some doubt; see the notes after the results.", "structure": {"cell": {"a": 5.881, "b": 14.677, "c": 17.658}, "sites": [["Sr", "8h", 0, 0.3659, 0], ["Sr", "16m", 0, 0.1407, 0.1621], ["Mg", "8i", 0, 0, 0.3271], ["In", "4a", 0, 0, 0]], "relaxed_in": "r²SCAN", "starting_structure": "a calculated one from the Alexandria database"}, "values": {"mean_charges_e": {"Sr": 0.96, "Mg": -1.74, "In": -2.3}, "mean_basin_volumes_Å3": {"Sr": 32.0, "Mg": 62.2, "In": 64.8}}, "ground_state": {"method": "r²SCAN", "program": "our DFT code", "energy_above_hull_meV_per_atom": 36, "magnetic_order": "ferromagnetic", "kind_of_order_is_decided_in_this_method": false}, "notes_on_the_results": {"notes": ["The remaining notes are on the crystal's structure and ground state.", "DFT often gives a metal weak moments that the real one lacks, so this one's may not be real."]}, "run_times": {"this_property": ["Our DFT code, r²SCAN single point with Bader charges, 2 runs (9 atoms, 324 k-points, spin-polarised): 60 to 75 s each on 16 vCPUs (AMD EPYC)."]}}